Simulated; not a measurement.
{"formula": "Ca2Rh2Ge", "space_group": "C2/c", "property": "optical response and colour of a metal", "method": {"name": "r²SCAN", "program": "dft", "known_error": "In our tests on 21 metals, its reflectance near 633 nm missed the measured one by 4 percentage points in the median, but by 19 to 28 in copper, TiN and AuAl₂, and in an earlier test by 38 in VN."}, "notes": ["The spectrum is that of independent particles, without local fields or spin–orbit coupling. The free electrons' damping isn't calculated, but taken as 0.1 eV. The transitions between bands are smeared by 0.1 eV, and their lifetimes, which would smooth peaks and dips, are left out.", "A reflectance is a flat surface's at normal incidence, and the colour is that of its mirror reflection in daylight. They and ε are means over polarisations. The film is free-standing and has that mean ε, and the sunlight is AM1.5G. The sphere is far smaller than the wavelength, and a value for a range is a mean over photon energy.", "The lowest plasmon is taken as the first energy at which ε₁ rises through zero with an ε₂ under 2, or under 5 if that zero is sharp. The strongest peak of energy loss can lie far higher. Over 8 eV ε₁ often grazes zero, so the plasmon can be many eV wide, and another zero could have counted. Its energy hasn't been tested against measurement."], "values": {"unscreened_plasma_energy_of_free_electrons_eV": 2.55, "least_unscreened_plasma_energy_over_polarisations_eV": 1.95, "polarisation_of_plasmon_and_onset": "in the direction in which the crystal conducts best", "lowest_plasmon_eV": 11.25, "interband_onset_eV": null, "reflectance_percent": {"450 nm": 51, "550 nm": 52, "633 nm": 51, "650 nm": 51}, "permittivity_at_633_nm": {"ε1": 1.4, "ε2": 18}, "interband_ε2": {"0.5 eV": 50, "0.75 eV": 33, "1 eV": 23, "1.25 eV": 24, "1.5 eV": 21, "2 eV": 18, "3 eV": 10, "5 eV": 4.9}, "colour_CIELAB": {"L*": 77, "a*": -1, "b*": 1, "C*": 2}, "sunlight_absorbed_by_an_opaque_piece_percent": 47, "daylight_through_a_10_nm_film_percent": 27, "width_of_hyperbolic_range_eV": 0.0, "absorption_of_a_small_sphere_in_water_um2_per_um3": {"400 to 700 nm": 17, "700 to 1350 nm": 5.6}, "mean_interband_ε2_from_800_to_2500_nm": 28}, "structure": {"cell": {"a": 9.867, "b": 5.689, "c": 7.483, "beta": 102.51}, "sites": [["Ca", "8f", 0.146, 0.1355, 0.1431], ["Rh", "8f", 0.132, 0.3594, 0.509], ["Ge", "4e", 0, 0.5934, 0.25]], "relaxed_in": "r²SCAN", "starting_structure": "a calculated one from the Open Quantum Materials Database"}, "ground_state": {"method": "r²SCAN", "program": "dft", "energy_above_hull_meV_per_atom": 0, "magnetic_order": "none"}, "notes_on_the_results": {"notes": ["The free electrons' plasma energy is 2.55 eV (3.4 at 35° from c, 2.1 at 47° from a and 1.9 along b). The plasmon is given for light polarised in the direction in which the crystal conducts best. With the transitions between bands, the lowest plasmon lies at 11.25 eV, where that polarisation's ε₁ rises through zero and ε₂, with the free electrons' part, is 1.4.", "For light polarised in the direction in which the crystal conducts best, the ε₂ of the transitions between bands is already over 1 at 0.3 eV, the lowest energy that is looked at, so no onset is given. A clear window, in which it stays under 1 just above the plasmon, is looked for only where the plasmon lies under 5 eV.", "At 633 nm, by axis, ε is −7.0 + 22i at 9° from c, 5.0 + 13i along b and 6.2 + 20i nearly perpendicular to the bc plane. Depending on the polarisation, the reflectance runs from 42 to 62%, a contrast of 20 points.", "The absorption of a small sphere of it in water has no strong, clear peak between 0.5 and 5 eV, but rises to 89 μm² per μm³ by 5 eV. The sphere's plasmon needs ε₁ near −3.5 and a small ε₂.", "From 0.3 eV, the lowest energy that is looked at, to 3.82 eV, ε₁ is negative for one polarisation and positive for another, and that is the widest of several such stretches. But to count as hyperbolic it has to be larger in size than ε₂ in both, and no such range is 0.05 eV wide. Within that stretch it comes nearest at 0.64 eV, where ε is −19 + 44i at 9° from a and 8.5 + 16i along b."]}, "run_times": {"this_property": ["r²SCAN single point with independent-particle optics (10 atoms, 300 k-points, 99 empty bands, k·p interpolation between the k-points): 24 min on 16 vCPUs (AMD EPYC)."]}}